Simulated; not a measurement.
{"formula": "Hf2FePtSb2", "space_group": "I-42d", "property": "effective masses", "method": {"name": "r²SCAN without spin–orbit coupling or phonons, as the bare bands' conductivity masses, averaged over each edge's carriers at 300 K", "program": "The DFT code and BoltzTraP2 26.3.1", "known_error": "We have no test on the edges of a gap that may lie between d levels, whose masses depend strongly on the functional."}, "notes": ["A carrier's mass is the harmonic mean over directions.", "The distance to the next band is the least at one k-point, among the states within 0.1 eV of the edge.", "Spin–orbit coupling on its heavy atoms can change the masses markedly.", "Spin–orbit coupling splits a degenerate valence top, and can make the holes' density-of-states mass lighter.", "Coordinates of k are in the reciprocal axes of the conventional cell.", "The remaining notes are on the crystal's structure and ground state.", "The gap in r²SCAN is typically 20 to 30% too narrow, by our tests."], "structure": {"cell": {"a": 6.223, "c": 12.306}, "sites": [["Hf", "8d", 0.2409, 0.25, 0.125], ["Fe", "4a", 0, 0, 0], ["Pt", "4b", 0, 0, 0.5], ["Sb", "8d", 0.7705, 0.25, 0.125]], "relaxed_in": "r²SCAN", "starting_structure": "a calculated one from the Open Quantum Materials Database"}, "values": {"electron_mass_mₑ": 2.1, "electron_masses_by_direction_mₑ": {"in the ab plane": 2.0, "along c": 2.1}, "electron_density_of_states_mass_mₑ": 4.6, "effective_density_of_conduction_states_at_300_K_per_cm3": 2.5e+20, "conduction_bottom_at": "zone-boundary point k = (0, 0, 1)", "distance_to_the_next_conduction_band_eV": 0.0, "hole_mass_mₑ": 1.7, "hole_masses_by_direction_mₑ": {"in the ab plane": 1.3, "along c": 4.8}, "hole_density_of_states_mass_mₑ": 4.6, "effective_density_of_valence_states_at_300_K_per_cm3": 2.5e+20, "valence_top_at": "zone-boundary point k = (0.5, 0.5, 0)", "distance_to_the_next_valence_band_eV": 0.0}, "ground_state": {"method": "r²SCAN", "program": "dft", "energy_above_hull_meV_per_atom": 0, "magnetic_order": "none"}, "notes_on_the_results": {"notes": ["Two bands meet at the conduction bottom, to within 5 meV.", "Two bands meet at the valence top, to within 5 meV."]}, "run_times": {"this_property": ["r²SCAN single point with band energies, 3 runs (12 atoms, 36 k-points): from 7 s (bands at 1 k-point) to 31 s (bands at 40 k-points) on 4 vCPUs (AMD EPYC), summing to 52 s.", "r²SCAN single point with band energies, 4 runs (12 atoms, 36 k-points): from 27 s (bands at 186 k-points) to 50 s (bands at 320 k-points) on 16 vCPUs (AMD EPYC), summing to 2.6 min.", "BoltzTraP2, band interpolation and Boltzmann transport (12 atoms, 11 bands, 468 irreducible k-points): 17 s on 4 vCPUs (AMD EPYC).", "Together these used 46 vCPU-minutes."]}}